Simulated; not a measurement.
{"formula": "C12H9N3O2S", "space_group": "P-1", "property": "band gap", "method": {"name": "HSE06, without phonons or spin–orbit coupling, but for the values that name the coupling", "program": "dft", "known_error": ""}, "notes": ["Coordinates of k are in the reciprocal axes of the conventional cell."], "values": {"band_gap_eV": 3.18, "gap_type": "direct", "valence_top_at": "zone-boundary point k = (0.5, 0, 0)", "conduction_bottom_at": "zone-boundary point k = (0.5, 0, 0)", "least_direct_gap_eV": 3.18, "band_gap_with_spin_orbit_eV": 3.18}, "structure": {"cell": {"a": 7.618, "b": 7.932, "c": 10.105, "alpha": 89.68, "beta": 68.98, "gamma": 73.73}, "sites": [["C", "2i", 0.0151, 0.2647, 0.4387], ["C", "2i", 0.0353, 0.1951, 0.5644], ["C", "2i", 0.1126, 0.7231, 0.3039], ["C", "2i", 0.1664, 0.1889, 0.3046], ["C", "2i", 0.1996, 0.0507, 0.5544], ["C", "2i", 0.2424, 0.599, 0.8814], ["C", "2i", 0.2595, 0.3387, 0.9574], ["C", "2i", 0.2686, 0.5838, 0.302], ["C", "2i", 0.278, 0.5269, 0.4317], ["C", "2i", 0.2896, 0.2033, 0.0545], ["C", "2i", 0.3233, 0.0465, 0.2976], ["C", "2i", 0.3391, 0.9781, 0.4231], ["H", "2i", 0.1, 0.7709, 0.2058], ["H", "2i", 0.1825, 0.5249, 0.7024], ["H", "2i", 0.212, -0.0015, 0.651], ["H", "2i", 0.2761, 0.0803, 0.0164], ["H", "2i", 0.3815, 0.5152, 0.2026], ["H", "2i", 0.4009, 0.4164, 0.4319], ["H", "2i", 0.4368, 0.1827, 0.0579], ["H", "2i", 0.4376, 0.9863, 0.1964], ["H", "2i", 0.4658, 0.8671, 0.4135], ["O", "2i", 0.1426, 0.2708, 0.1915], ["O", "2i", 0.2711, 0.5009, 0.9889], ["N", "2i", 0.1414, 0.5983, 0.5573], ["N", "2i", 0.2207, 0.4882, 0.793], ["N", "2i", 0.2281, 0.3256, 0.8414], ["S", "2i", 0.2389, 0.8074, 0.8757]], "relaxed_in": "r²SCAN+rVV10", "starting_structure": "a measured one from the Crystallography Open Database"}, "ground_state": {"method": "r²SCAN+rVV10", "program": "dft", "energy_above_hull_meV_per_atom": 283, "band_gap_eV": 2.45, "magnetic_order": "none"}, "notes_on_the_results": {"notes": ["The conduction bands are as low at the zone-boundary point k = (0.5, 0, 0.5), to within 0.01 eV.", "Spin–orbit coupling doesn't change the gap in r²SCAN on this structure, and so is taken not to change HSE06's.", "The remaining notes are on the crystal's structure and ground state.", "Its volume ends 6% smaller than in the measured structure from which it began. The calculation leaves out thermal and zero-point expansion."]}, "run_times": {"this_property": ["HSE06 single point with band energies (54 atoms, 18 k-points, bands at 6 k-points): 31 s on 32 vCPUs (Intel Xeon).", "r²SCAN single point, 2 runs (54 atoms): 12 s (18 k-points) and 35 s (80 k-points) on 16 vCPUs (Intel Xeon).", "r²SCAN single point with band energies, 3 runs (54 atoms, 18 k-points): from 23 s (bands at 45 k-points) to 33 s (bands at 93 k-points) on 16 vCPUs (Intel Xeon), summing to 85 s.", "r²SCAN+SOC single point with band energies (54 atoms, 18 k-points, with a search for the band edges over many further k-points): 35 s on 16 vCPUs (Intel Xeon).", "Together these used 61 vCPU-minutes.", "Of these, the runs added for a study of the band edges with spin–orbit coupling (methods run: r²SCAN, r²SCAN+SOC) used 45 vCPU-minutes.", "A calculation may also rest on runs that weren't added for it."]}}